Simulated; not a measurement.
{"formula": "CoAsTe", "space_group": "Pmn2_1", "property": "plasma frequency and Fermi velocity", "method": {"name": "r²SCAN", "program": "The DFT code and BoltzTraP2 26.3.1", "known_error": "In our tests on 28 metals, its plasma frequencies missed the measured ones by 13% in the median and were mostly too high, most of all in the magnets Fe and FeSn, at 1.7 and 2.6 times the measured."}, "notes": ["BoltzTraP2 interpolated the bands from 308 irreducible k-points. The sums over the Fermi surface are at 300 K, without spin–orbit coupling. The plasma frequency is Drude's, unscreened. All electrons are taken to have one mean free path λ, which isn't calculated. Correlations that make electrons heavier are left out."], "caution": "The crystal's structure or ground state is in some doubt; see the notes after the results.", "structure": {"cell": {"a": 3.726, "b": 4.959, "c": 5.983}, "sites": [["Co", "2a", 0, 0.232, 0], ["As", "2a", 0, 0.0276, 0.36], ["Te", "2a", 0, 0.4602, 0.6264]], "relaxed_in": "r²SCAN", "starting_structure": "a calculated one from the Alexandria database"}, "values": {"plasma_frequency_eV": 1.7, "rms_fermi_velocity_1e5_m_per_s": 3.6, "resistivity_times_mean_free_path_1e-16_ohm_m2": 66.3, "lowest_plasma_frequency_eV": 1.42, "highest_plasma_frequency_eV": 2.0, "resistivity_times_mean_free_path_along_best_axis_1e-16_ohm_m2": 53.2, "resistivity_times_mean_free_path_along_worst_axis_1e-16_ohm_m2": 90.8}, "ground_state": {"method": "r²SCAN", "program": "dft", "energy_above_hull_meV_per_atom": 15, "magnetic_order": "none"}, "notes_on_the_results": {"notes": ["The plasma frequency is 2.00 eV along a, 1.62 along c and 1.42 along b, with a root mean square of 1.70. On their own k-mesh, these sums have 0.16 states per eV and atom at the Fermi level.", "The resistivity times λ is 53.2 × 10⁻¹⁶ Ω m² along a, 64.8 along c and 90.8 along b, with a harmonic mean of 66.3.", "The remaining notes are on the crystal's structure and ground state.", "Another structure of this formula, one built by analogy with a form of CoAsSe, in space group Pbca, lies 15 meV per atom below the crystal."]}, "run_times": {"this_property": ["r²SCAN single point with band energies (6 atoms, 400 k-points, bands at 128 k-points): 35 s on 4 vCPUs (Intel Xeon).", "r²SCAN single point with band energies, 2 runs (6 atoms, 400 k-points): 12 s (bands at 308 k-points) and 17 s (bands at 320 k-points) on 16 vCPUs (Intel Xeon).", "BoltzTraP2, band interpolation and Boltzmann transport, 2 runs (6 atoms): 3 s (3 bands, 128 irreducible k-points) and 3 s (4 bands, 308 irreducible k-points) on 4 vCPUs (Intel Xeon).", "Together these used 10 vCPU-minutes."]}}